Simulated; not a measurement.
{"formula": "BaTe2", "space_group": "I4/mcm", "property": "self-trapping of a carrier as a small polaron", "of": {"carrier": "hole"}, "method": {"name": "r²SCAN+rVV10 supercell at one k-point, searched from several distortions in PBEsol, with the carrier's self-interaction avoided by taking its energy from an orbital of the distorted, neutral cell and its forces from a run with a twentieth of it", "program": "VASP 6.6.1, with our DFT code for the permittivities", "known_error": "In 34 cases in oxides and halides, of which only three were free holes, it agreed with measurement on whether a carrier traps itself."}, "notes": ["A starting distortion around a single atom was calculated for Te and Ba.", "The values leave out spin–orbit coupling.", "The remaining notes are on the crystal's structure and ground state.", "Without spin–orbit coupling, a narrow gap in r²SCAN+rVV10 of a compound of Sb, Te, Hg or Tl can be too wide as well as too narrow."], "caution": "The crystal's structure or ground state is in some doubt; see the notes after the results.", "structure": {"cell": {"a": 7.204, "c": 8.925}, "sites": [["Ba", "4a", 0, 0, 0.25], ["Te", "8h", 0.1368, 0.6368, 0]], "relaxed_in": "r²SCAN+rVV10", "starting_structure": "a calculated one from the Materials Project"}, "values": {"trapping_energy_eV": 0.0}, "ground_state": {"method": "r²SCAN+rVV10", "program": "our DFT code", "energy_above_hull_meV_per_atom": 0, "magnetic_order": "none"}, "notes_on_the_results": {"notes": ["The supercell has 48 atoms, and its images lie 13.5 Å apart. In that cell, at one mean-value k-point, away from Γ, VASP relaxed five starting distortions with PBEsol, in which none bound the hole, and then the likeliest of them with r²SCAN+rVV10. In r²SCAN+rVV10, at that k-point, the undistorted cell's highest filled orbital is 94% on Te and 6% on Ba, counting only what lies within spheres about the atoms.", "No self-trapped hole was found. From the likeliest starting structure it spread too far to count as localised in both functionals, even when the forces that it exerts on the atoms were artificially increased. So the trapping energy is given as 0. A large polaron, wider than the cell, isn't ruled out.", "The remaining notes are on the crystal's structure and ground state.", "Learned potentials relaxed some other structures of this formula and put them higher, and DFT didn't calculate them, so one may still be lower."]}, "run_times": {"this_property": ["Our DFT code, r²SCAN single point, 2 runs (6 atoms): 7 s (75 k-points) and 7 s (192 k-points) on 4 vCPUs (AMD EPYC).", "Our DFT code, r²SCAN single point with band energies, 2 runs (6 atoms, 5×5×5 k-mesh): 7 s (bands at 11 k-points) and 12 s (bands at 59 k-points) on 4 vCPUs (AMD EPYC).", "Our DFT code, r²SCAN DFPT Γ-point phonons, permittivity and Born charges with their ground state (6 atoms, 75 k-points, 7×7×7 k-mesh for the density and further k-points of its own for the field's response): 44 s on 16 vCPUs (AMD EPYC)."]}}